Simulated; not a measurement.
{"formula": "Bi3PdO7", "space_group": "C222_1", "property": "Bader charges", "method": {"name": "r²SCAN, with Bader's analysis of the density", "program": "our DFT code", "known_error": "In our tests on over 100 crystals, our DFT code's and VASP's mean charges of an element differed by 0.01 e in the median, and by about 0.3 e at most, in perchlorates, where our DFT code's match a calculation with all the electrons."}, "notes": ["Sites are numbered by element in the order of the structure's list, and are given only where an element's atoms differ by 0.05 e or more.", "A Bader charge is not an oxidation state: in a salt it's usually smaller, and in an alloy it also counts how the atoms share the space.", "Our own script averages the atoms' charges, and gives any maximum of the density on a bond between two like atoms of a non-metal or metalloid to those atoms.", "Electrons between the atoms, as in an electride, count as an atom's unless the density has a maximum there.", "The values leave out spin–orbit coupling."], "values": {"mean_charges_e": {"Bi": 2.05, "Pd": 1.52, "O": -1.1}, "charges_of_unlike_sites_e": {"Bi1": 1.95, "Bi2": 2.11, "O1": -1.24, "O2": -0.95, "O3": -1.24, "O4": -1.04, "O5": -1.09}, "mean_basin_volumes_Å3": {"Bi": 16.8, "Pd": 11.5, "O": 13.2}}, "structure": {"cell": {"a": 7.778, "b": 10.531, "c": 7.53}, "sites": [["Bi", "4a", 0.0348, 0, 0], ["Bi", "8c", 0.2335, 0.2683, 0.7585], ["Pd", "4a", 0.4986, 0, 0], ["O", "4b", 0, 0.1368, 0.25], ["O", "4b", 0, 0.5684, 0.25], ["O", "4b", 0, 0.8546, 0.25], ["O", "8c", 0.1822, 0.369, 0.0334], ["O", "8c", 0.2013, 0.3777, 0.4699]], "relaxed_in": "r²SCAN", "starting_structure": "a calculated one from the Alexandria database"}, "ground_state": {"method": "r²SCAN", "program": "our DFT code", "energy_above_hull_meV_per_atom": 62, "magnetic_order": "none"}, "run_times": {"this_property": ["Our DFT code, r²SCAN single point with Bader charges (22 atoms, 300 k-points): 27 s on 16 vCPUs (AMD EPYC)."]}}